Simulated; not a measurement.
{"formula": "HgThCl6", "space_group": "R-3", "property": "band gap", "method": {"name": "HSE06, without phonons or spin–orbit coupling, but for the values that name the coupling", "program": "dft", "known_error": "In our tests on 150 semiconductors to which it gave 1 to 4 eV, HSE06 missed the measured gap by 0.3 eV on average, and was up to about 1 eV too narrow in ionic ones."}, "notes": ["The change that spin–orbit coupling makes to the gap is from HSE06 made self-consistent with it.", "Coordinates of k are in the reciprocal axes of the conventional cell."], "structure": {"cell": {"a": 6.492, "c": 18.425}, "sites": [["Hg", "3a", 0, 0, 0], ["Th", "3b", 0, 0, 0.5], ["Cl", "18f", -0.0013, 0.3228, 0.2508]], "relaxed_in": "r²SCAN+rVV10", "starting_structure": "a calculated one from the Alexandria database"}, "values": {"band_gap_eV": 3.99, "gap_type": "direct", "valence_top_at": "zone-boundary point k = (0, 0.5, 1)", "conduction_bottom_at": "zone-boundary point k = (0, 0.5, 1)", "least_direct_gap_eV": 3.99, "band_gap_with_spin_orbit_eV": 3.97, "least_direct_gap_with_spin_orbit_eV": 3.97}, "ground_state": {"method": "r²SCAN+rVV10", "program": "dft", "energy_above_hull_meV_per_atom": 82, "band_gap_eV": 3.17, "band_gap_with_spin_orbit_eV": 3.14, "magnetic_order": "none"}, "run_times": {"this_property": ["HSE06 single point with band energies, 2 runs (8 atoms): 8 s (16 k-points, bands at 1 k-point) and 14 s (25 k-points, bands at 3 k-points) on 16 vCPUs (Intel Xeon).", "HSE06+SOC single point with band energies (8 atoms, 16 k-points, bands at 1 k-point): 47 s on 16 vCPUs (Intel Xeon).", "Together these used 18 vCPU-minutes."]}}